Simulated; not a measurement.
{"material": "amorphous Sc₀.₇B₀.₃O₁.₅ on 4H-SiC", "family": "amorphous insulators on GaN and silicon carbide", "design": {"channel": "4H-SiC", "host": "Sc", "guest": "B", "share": 0.3, "nitrogen": 0}, "what": "band alignment of amorphous Sc₀.₇B₀.₃O₁.₅ on 4H-SiC(0001)", "method": "The line-up is the mean of 10 stacks in r²SCAN, and the insulator's edges are the median of 6 vibrating cells in dielectric-dependent PBE0. All were quenched with the learned potential PET-MAD. The channel's edges are HSE06's, with spin–orbit coupling. The code is our DFT code, but for the channel's lattice and spin–orbit shift and the permittivity, which are VASP's. The interfaces are abrupt, with no interlayer. A stack has a gap if r²SCAN gives it over 0.3 eV at its one k-point. The others are averaged in, and the barriers are unsound if they are the majority. The optical permittivity is from r²SCAN in VASP.", "check_against_measurements": {"summary": "Barriers for holes were compared with 18 photoemission values from three groups, mostly of simple oxides on GaN. A change of insulator within one group's values was 0.63 eV off, against 1.03 eV for predicting no change, but among the metal oxides alone it was hardly better than predicting no change. Barriers for electrons failed the same check (1.6 eV off, no better than no change), and oxynitrides, the interface's own dipole and the other properties are unchecked.", "properties": {"barrier for holes": {"bar": "missed, with an error in a change of 0.63 eV, where 0.5 was allowed and predicting no change gives 1.03", "least_change_taken_as_resolved": "0.65 eV"}}, "failed": {"barrier for electrons": "an error in a change of 1.63 eV, against a bar of 0.50 and 1.60 for predicting no change"}}, "known_limit": "Against 12 measured cases on GaN and SiC, ten of this method's conduction edges were within about 0.8 eV, as often high as low. MgO's was about 3 eV too low, and that of an oxide of Al and Ti 1.5 eV too high. So a change in the barrier for electrons between insulators was no better than predicting none.", "caveats": ["By our own rule, a cell is partly crystallised if its cations' strongest Bragg peak is over half a perfect crystal's. Glassy ones have 0.15 to 0.4 of it, and some lie between.", "The hybrid's gaps of these glasses can miss those of real films by about 2 eV either way. Silica's is 9.9 eV against a measured 8.9 (Afanas'ev and Stesmans, 2000), and MgO's barriers on GaN are 2.3 eV for holes and 0.1 for electrons, against a measured 1.2 and 2.8 (Supardan and colleagues, 2019)."], "percent_of_stacks_with_a_gap": 100.0, "channel_gap_ev": 3.137, "values": {"electron_barrier_ev": 1.109, "hole_barrier_ev": 2.459, "insulator_gap_ev": 6.705, "density_g_cm3": 2.957, "optical_permittivity": 3.35}, "standard_errors_of_sampling": {"electron_barrier_ev": 0.12, "hole_barrier_ev": 0.105, "insulator_gap_ev": 0.076, "density_g_cm3": 0.043, "optical_permittivity": 0.043}, "partly_crystallised_but_counted_with_the_rest": {"stacks": "0 of 10", "cells_of_the_glass": "0 of 6"}, "definitions": "The barrier for holes is the channel's valence edge less the insulator's, and that for electrons is the insulator's conduction edge less the channel's. By our own rule, the glass's valence edge passes over one filled level for every 20 anions, which in oxides usually puts it 0.2 to 0.7 eV under the highest, and with nitrogen can put it further. Its conduction edge passes over up to as many empty levels that are spread over fewer than ten atoms.", "run_times": ["r²SCAN and HSE06 on the channel's crystal in our DFT code (8 atoms): 8 s on 16 vCPUs (Intel Xeon).", "melt, quench and vibrations of the glass with PET-MAD, 6 runs (115 atoms): 2,569 to 2,787 s each on 4 vCPUs (AMD EPYC).", "r²SCAN relaxation of the glass in our DFT code, 6 runs (115 atoms): 345 to 690 s each on 16 vCPUs (Intel Xeon).", "levels of the glass in our DFT code, once with HSE06 and twice with dielectric-dependent PBE0, 6 runs (115 atoms): 360 to 663 s each on 16 vCPUs (Intel Xeon).", "melt and quench of the insulator on the channel with PET-MAD, 10 runs (280 atoms): 1,149 to 1,436 s each on 16 vCPUs (AMD EPYC).", "r²SCAN relaxation of the stack in our DFT code, 10 runs (376 atoms): 237 to 563 s each on 16 vCPUs (Intel Xeon)."]}